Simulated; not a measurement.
{"formula": "V4CrNi", "space_group": "P4/mmm", "property": "Bader charges", "method": {"name": "r²SCAN, with Bader's analysis of the density", "program": "our DFT code", "known_error": "In our tests on over 100 crystals, our DFT code's and VASP's mean charges of an element differed by 0.01 e in the median, and by about 0.3 e at most, in perchlorates, where our DFT code's match a calculation with all the electrons."}, "notes": ["Sites are numbered by element in the order of the structure's list, and are given only where an element's atoms differ by 0.05 e or more.", "A Bader charge is not an oxidation state: in a salt it's usually smaller, and in an alloy it also counts how the atoms share the space.", "Our own script averages the atoms' charges, and gives any maximum of the density on a bond between two like atoms of a non-metal or metalloid to those atoms.", "Electrons between the atoms, as in an electride, count as an atom's unless the density has a maximum there.", "The remaining notes are on the crystal's structure and ground state.", "r²SCAN puts the magnetic metals Cr, Fe and Co too low in energy beside many of their compounds, so one that has been made can seem unstable, most of all where that element is among its competing phases.", "r²SCAN can give a metal moments that are too large, or that the real one lacks, and can choose the wrong order."], "structure": {"cell": {"a": 2.938, "c": 8.737}, "sites": [["V", "2g", 0, 0, 0.335], ["V", "2h", 0.5, 0.5, 0.1625], ["Cr", "1a", 0, 0, 0], ["Ni", "1d", 0.5, 0.5, 0.5]], "relaxed_in": "r²SCAN", "starting_structure": "a calculated one from the Alexandria database"}, "values": {"mean_charges_e": {"V": 0.39, "Cr": -0.46, "Ni": -1.08}, "charges_of_unlike_sites_e": {"V1": 0.44, "V2": 0.33}, "mean_basin_volumes_Å3": {"V": 11.8, "Cr": 13.5, "Ni": 14.8}}, "ground_state": {"method": "r²SCAN", "program": "our DFT code", "energy_above_hull_meV_per_atom": 84, "magnetic_order": "antiferromagnetic"}, "run_times": {"this_property": ["Our DFT code, r²SCAN single point with Bader charges (12 atoms, 576 k-points, spin-polarised): 1.8 min on 16 vCPUs (Intel Xeon)."]}}